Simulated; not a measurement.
{"formula": "PtSe2", "space_group": "Pbca", "property": "refractive index and optical absorption", "method": {"name": "r²SCAN+rVV10 by independent particles, moved to HSE06's gap, without excitons, local fields, phonons or spin–orbit coupling", "program": "dft", "known_error": "In our tests on 54 crystals with direct gaps over 1.2 eV, it missed the refractive index measured below the gap by 3% on average, while Abbe numbers were about a quarter too high, and absorption near the edge was often only half the measured."}, "notes": ["Local fields would lower the index and the absorption most for light polarised perpendicular to its layers. In our tests on four layered semiconductors, that index less the one within the layers was 0.2 to 0.6 too high, so a large birefringence may be half the real one, and a small one many times too small or of the wrong sign. If p, d or f levels of Pt form a band edge, spin–orbit coupling mixes them, which can brighten a weak or forbidden transition, though not one that parity forbids.", "The onsets share the error of HSE06's gap. In our tests on nine compounds of Pd, Pt or Ir without moments, none an oxide, fluoride or chloride, HSE06 missed the measured gap by 0.3 eV on average, either way."], "caution": "Some of these results are doubtful; see the notes after them.", "structure": {"cell": {"a": 5.708, "b": 5.856, "c": 8.227}, "sites": [["Pt", "4a", 0, 0, 0], ["Se", "8c", 0.1124, 0.1207, 0.4099]], "relaxed_in": "r²SCAN+rVV10", "starting_structure": "a calculated one from the Alexandria database"}, "values": {"refractive_index_at_long_wavelengths": 3.21, "electronic_permittivity": 10.3, "refractive_index_at_589_nm": 3.86, "refractive_index_at_589_nm_by_polarisation": {"along a": 4.16, "along b": 4.12, "along c": 3.22}, "birefringence_at_long_wavelengths": 0.719, "birefringence_at_589_nm": 0.941, "abbe_number": null, "onset_of_direct_absorption_at_1_per_μm_eV": 2.11, "onset_above_band_gap_eV": 0.56, "onset_of_direct_absorption_at_10_per_μm_eV": 2.52, "direct_absorption_at_589_nm_per_μm": 0.91, "efficiency_of_an_ideal_solar_cell_0.5_μm_thick_by_direct_absorption_percent": 14.0}, "ground_state": {"method": "r²SCAN+rVV10", "program": "dft", "energy_above_hull_meV_per_atom": 133, "magnetic_order": "none"}, "notes_on_the_results": {"notes": ["Every transition is moved up by 0.75 eV, which makes the least direct gap 1.89 eV, as in HSE06. The band gap in HSE06 is 1.55 eV, and without phonons nothing is absorbed between the two.", "The transition across r²SCAN+rVV10's least direct gap, at Γ, is forbidden or nearly so: its Kane energy 2|p|²/m is under 0.01 eV. The first transition at that point whose mean Kane energy is 1 eV or more lies 1.45 eV higher.", "The polarisations' onsets lie close together: their spread, from where one reaches 1 per μm to where all do, is 0.06 eV.", "Up to 9 eV, the mean ε₂, smoothed by 0.1 eV, has peaks of 15 at 3.4 eV and 8.5 at 6.7 eV.", "Light of 589 nm lies above the direct gap, so the index there is the real part of a complex one, which we haven't tested and which can change fast with the wavelength. The mean index rises by 0.7327 from 656 to 486 nm, for an Abbe number of 3.9, which doesn't count, since the crystal absorbs at or near those wavelengths.", "Sunlight (AM1.5G) offers 27.2 mA/cm² above the band gap of 1.55 eV, of which a film 500 nm thick on a mirror, with no reflection at its front, absorbs 12.3 by direct transitions. With only the radiative loss of a perfect absorber with that gap, a film's efficiency would be 14.0%. With so indirect a gap a real film also absorbs with a phonon's help, as silicon does, and could be far more efficient.", "The remaining notes are on the crystal's structure and ground state.", "The crystal lies 133 meV per atom above another structure of this formula, a measured one (COD 1539198) in space group P-3m1.", "At its size, the gap in r²SCAN+rVV10 is typically 20 to 40% too narrow, by our tests, and can be under half the real one."]}, "run_times": {"this_property": ["HSE06 single point with band energies (12 atoms, 64 k-points, bands at 4 k-points): 58 s on 16 vCPUs (AMD EPYC).", "r²SCAN+rVV10 single point with independent-particle optics, 2 runs (12 atoms, 72 k-points): 22 s (1 k-point for the optics, 38 empty bands) and 8.2 min (72 empty bands, k·p interpolation between the k-points) on 4 vCPUs (AMD EPYC).", "Together these used 50 vCPU-minutes."]}}